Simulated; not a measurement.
{"formula": "TiTa2Ru5B2", "space_group": "P4/mbm", "property": "Mössbauer parameters", "of": {"nucleus": "99Ru"}, "method": {"name": "r²SCAN", "program": "dft", "known_error": "In our tests its isomer shifts missed 11 measured ones by 0.06 mm/s on average, of a range of 1.9."}, "notes": ["The parameters are for atoms at rest. Velocities are for the γ ray of 89.4 keV. The coupling is eQVzz, for the excited level's tabulated quadrupole moment Q of +231 mb (Stone, IAEA, INDC(NDS)-0833, 2021). A site's number counts its element's sites in the structure's order.", "The isomer shift is against Ru metal, from the density at the nucleus by a straight line that is fitted to the measured shifts of 11 sites. Four of those are complex ions, which we calculated in salts of our own choice. We haven't compared this nucleus's calculated couplings with measured ones.", "Spin–orbit coupling is left out, which can move the gradients at and beside Ta. In our tests it moved some heavy elements' by next to nothing, and Bi's in Bi₂Se₃ by over half."], "structure": {"cell": {"a": 9.274, "c": 3.002}, "sites": [["Ti", "2a", 0, 0, 0], ["Ta", "4g", 0.1769, 0.6769, 0], ["Ru", "2c", 0, 0.5, 0.5], ["Ru", "8j", 0.0708, 0.2159, 0.5], ["B", "4g", 0.3763, 0.8763, 0]], "relaxed_in": "r²SCAN", "starting_structure": "a calculated one from the Alexandria database"}, "values": {"sites": {"Ru1": {"isomer_shift_mm_per_s": -0.09, "quadrupole_coupling_mm_per_s": 0.63, "Vzz_1e21_V_per_m2": 8.11, "asymmetry": 0.46, "Vzz_axis": "along c"}, "Ru2": {"isomer_shift_mm_per_s": -0.12, "quadrupole_coupling_mm_per_s": -0.26, "Vzz_1e21_V_per_m2": -3.33, "asymmetry": 0.58, "Vzz_axis": "at right angles to c"}}, "mean_isomer_shift_mm_per_s": -0.11}, "ground_state": {"method": "r²SCAN", "program": "dft", "energy_above_hull_meV_per_atom": 0, "magnetic_order": "none"}, "notes_on_the_results": {"notes": ["By Löwdin's projections, Ru1's d orbitals hold 7.24 electrons, and dxy + dx²−y² − (dxz + dyz)/2 − dz² is +0.09, with z along the axis of Vzz; Ru2's d orbitals hold 7.30 electrons, and dxy + dx²−y² − (dxz + dyz)/2 − dz² is −0.08, with z along the axis of Vzz. These counts move charge from anions to cations, so they compare only between sites with like neighbours, and to about 0.03 electron. A positive imbalance makes Vzz more positive, but uneven p orbitals, which aren't counted, often outweigh it."]}, "run_times": {"this_property": ["r²SCAN single point with electric field gradients, 2 runs (20 atoms): 15 s (352 k-points) and 16 s (700 k-points) on 16 vCPUs (AMD EPYC).", "r²SCAN single point (20 atoms, 352 k-points): 17 s on 16 vCPUs (AMD EPYC).", "Together these used 13 vCPU-minutes."]}}